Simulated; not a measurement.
{"formula": "Y2Si2O7", "space_group": "P2_1/m", "property": "band gap", "method": {"name": "HSE06, without phonons or spin–orbit coupling, but for the values that name the coupling", "program": "dft"}, "caution": "The crystal's structure or ground state is in some doubt; see the notes after the results.", "values": {"band_gap_eV": 6.39, "gap_type": "direct", "valence_top_at": "Γ", "conduction_bottom_at": "Γ", "least_direct_gap_eV": 6.39, "band_gap_with_spin_orbit_eV": 6.39}, "structure": {"cell": {"a": 5.061, "b": 8.052, "c": 7.369, "beta": 106.93}, "sites": [["Y", "2a", 0, 0, 0], ["Y", "2d", 0.5, 0, 0.5], ["Si", "2e", 0.0246, 0.25, 0.6057], ["Si", "2e", 0.6011, 0.25, 0.1829], ["O", "2e", 0.3154, 0.25, 0.5569], ["O", "2e", 0.758, 0.25, 0.414], ["O", "2e", 0.819, 0.25, 0.061], ["O", "4f", 0.0361, 0.58, 0.2982], ["O", "4f", 0.4223, 0.0822, 0.1702]], "relaxed_in": "r²SCAN", "starting_structure": "a calculated one from the Materials Project"}, "ground_state": {"method": "r²SCAN", "program": "dft", "energy_above_hull_meV_per_atom": 33, "band_gap_eV": 5.27, "magnetic_order": "none"}, "notes_on_the_results": {"notes": ["Spin–orbit coupling doesn't change the gap in r²SCAN on this structure, and so is taken not to change HSE06's.", "The remaining notes are on the crystal's structure and ground state.", "The crystal lies 33 meV per atom above another structure of this formula, a measured one (COD 2013549) in space group C2/m."], "on_the_method": {"known_error": "In our tests on 19 crystals other than halides to which it gave over 6 eV, HSE06 missed the measured gap, mostly an edge of absorption, by 0.65 eV on average, and was usually too narrow."}}, "run_times": {"this_property": ["HSE06 single point with band energies (22 atoms, 24 k-points, bands at 2 k-points): 52 s on 16 vCPUs (AMD EPYC).", "r²SCAN+SOC single point with band energies (22 atoms, 36 k-points, with a search for the band edges over many further k-points): 2.5 min on 16 vCPUs (AMD EPYC).", "Together these used 53 vCPU-minutes.", "Of these, the runs added for a study of the band edges with spin–orbit coupling (methods run: r²SCAN+SOC) used 39 vCPU-minutes.", "A calculation may also rest on runs that weren't added for it."]}}